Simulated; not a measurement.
{"formula": "LiFeSi2O6", "space_group": "P2_1/c", "property": "orbital make-up of the electronic states", "method": {"name": "r²SCAN+U (U = 2.5 eV on Fe), with Löwdin's projections of the states", "program": "our DFT code", "known_error": "In our tests on eleven compounds of Cr to Ni, VASP's U, which acts on other orbitals than our DFT code's, gave the d states 1 to 9 points more of the valence edge, in one made the lowest empty state another band's, and moved the d states' centre up by up to 0.4 eV and the anion's p down by up to 0.6 in the five where those were compared, while another choice of orbitals often changes a share by 10 to 60% of itself."}, "notes": ["Our DFT code projects the states on free atoms' orbitals, made orthogonal by Löwdin's method, and our own script averages over energy, so counts and shares are approximate.", "A shell's centre is the mean energy of the middle 80% of its filled states, over all its element's atoms, and its marks are the means around their 10% and 90% points. Its count includes its share of the bonds, so a formally empty shell has one too.", "What a shell has below the lowest energy that is counted, as in the 2s bands of N, O and F, is left out, so its count can be short.", "Energies are from the valence-band top, and states are counted down to −12 eV. A shell may have gaps between its marks, so its centre is a mean and needn't be a level. Weight in a distant band can pull a mark far out, and the centre too.", "The U lowers the filled states of the shell that it acts on and raises the empty ones, so these figures depend on its size.", "The shares of the highest filled and the lowest empty state are means over any states that are degenerate with them. Those within 0.3 eV can differ, since a flatter band nearby can outweigh that state.", "The rest of the states lies in shells that aren't named, such as most elements' outer s, or in no orbital, as between the atoms. Most metals' empty p shells aren't projected on, so their neighbours' counts and shares take in part of that weight.", "The remaining notes are on the crystal's structure and ground state.", "In our tests on oxides, the gap in r²SCAN with a U missed measured ones by 0.5 eV on average, and was about as often too wide as too narrow.", "r²SCAN+U can choose the wrong magnetic order, or give one to a crystal that really has none."], "structure": {"cell": {"a": 9.27, "b": 8.715, "c": 5.267, "beta": 102.19}, "sites": [["Li", "4e", 0.249, 0.002, 0.0143], ["Fe", "4e", 0.2502, 0.6467, 0.016], ["Si", "4e", 0.0484, 0.1612, 0.2684], ["Si", "4e", 0.4508, 0.1617, 0.7029], ["O", "4e", 0.1087, 0.2336, 0.0245], ["O", "4e", 0.1167, 0.5081, 0.8016], ["O", "4e", 0.1321, 0.6666, 0.2975], ["O", "4e", 0.3682, 0.6647, 0.733], ["O", "4e", 0.3762, 0.5014, 0.2348], ["O", "4e", 0.3957, 0.2206, 0.4042]], "relaxed_in": "r²SCAN+U (U = 2.5 eV on Fe)", "starting_structure": "a measured one from the Crystallography Open Database"}, "values": {"filled_shells": {"Fe 3d": {"electrons_per_atom": 5.6, "centre_eV": -5.52, "lower_mark_eV": -7.0, "upper_mark_eV": -1.7}, "Si 3p": {"electrons_per_atom": 0.9, "centre_eV": -4.64, "lower_mark_eV": -6.9, "upper_mark_eV": -1.9}, "O 2p": {"electrons_per_atom": 5.2, "centre_eV": -2.82, "lower_mark_eV": -6.3, "upper_mark_eV": -0.7}}, "shares_within_0.3_eV_of_the_valence_band_top_percent": {"O 2p": 82, "Fe 3d": 14, "Si 3p": 1, "the rest": 3}, "shares_within_0.3_eV_of_the_conduction_band_bottom_percent": {"Fe 3d": 91, "O 2p": 7, "Si 3p": 1, "the rest": 1}, "shares_of_the_highest_filled_state_percent": {"O 2p": 85, "Fe 3d": 12, "Si 3p": 1, "the rest": 2}, "shares_of_the_lowest_empty_state_percent": {"Fe 3d": 90, "O 2p": 8, "Si 3p": 1, "the rest": 1}}, "ground_state": {"method": "r²SCAN+U", "program": "our DFT code", "energy_above_hull_meV_per_atom": 0, "magnetic_order": "antiferromagnetic"}, "run_times": {"this_property": ["Our DFT code, r²SCAN+U single point with density of states (40 atoms, 45 k-points, 462-point k-mesh for the density of states, spin-polarised): 5.7 min on 16 vCPUs (AMD EPYC)."]}}